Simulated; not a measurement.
{"formula": "V2AlB6", "space_group": "P6/mmm", "property": "relaxed structure and formation energy", "method": {"name": "r²SCAN", "program": "dft", "known_error": "On magnetic metals in our tests, it missed measured formation enthalpies by 0.08 eV per atom and volumes by 2% on average. Its competing phases and elements may have used any of our builds. Put on one zero, their energies agreed within 0.13 meV per atom in nine of ten, but about one magnetic run in fifty ended in another state."}, "notes": ["A learned potential took the relaxation's first steps, and DFT finished it. No distortion of lower symmetry was looked for, except any that an order of spins or orbitals brings, so the crystal may be unstable against one.", "The hull is built from a list of measured and predicted phases of these elements, in the same method. Most of those were relaxed by a learned potential and then loosely by DFT, which in a few left the potential's cell as it was.", "In our tests the cohesive energies of 22 transition metals missed by 0.4 eV per atom on average, and a compound carries its elements' errors in proportion.", "The states at the Fermi level are averaged over about 0.1 eV.", "The formation energy is relative to bcc V, fcc Al and α-rhombohedral B.", "Our list of phases has no other structure of this formula, so none was compared."], "caution": "Some of these results are doubtful; see the notes after them.", "values": {"formation_energy_eV_per_atom": -0.51, "energy_above_hull_meV_per_atom": 27, "cohesive_energy_eV_per_atom": 6.07, "band_gap_eV": 0.0, "states_at_fermi_level_per_eV_per_atom": 0.24, "unenhanced_sommerfeld_coefficient_mJ_per_K2_per_mol_of_atoms": 0.55, "density_g_per_cm3": 4.47, "volume_Å3_per_atom": 8.0, "magnetic_order": "antiferromagnetic", "kind_of_order_is_decided_in_this_method": true, "net_moment_μB_per_formula_unit": 0.0, "dimensions_of_bonding": 3, "is_polar": false, "nearest_neighbours_Å": {"B–B": 1.72, "Al–B": 2.32, "V–B": 2.32}, "neighbours": {"V": "12 B at 2.32 Å, 5 V (3 at 2.98 and 2 at 3.13 Å) and 3 Al at 2.98 Å", "Al": "12 B at 2.32 Å and 6 V at 2.98 Å", "B": "3 B at 1.72 Å, 2 Al at 2.32 Å and 4 V at 2.32 Å"}, "shortest_distances_of_other_pairs_Å": {"Al–Al": 3.13}, "lowest_mixture_of_other_formulas": [{"formula": "VB2", "space_group": "P6/mmm", "share_of_atoms": 0.667, "formation_energy_eV_per_atom": -0.774, "structure_is_from": "the Materials Project"}, {"formula": "Al23B50", "space_group": "P-1", "share_of_atoms": 0.324, "formation_energy_eV_per_atom": -0.065, "structure_is_from": "the Materials Project"}, {"formula": "Al", "share_of_atoms": 0.009}], "energy_above_that_mixture_meV_per_atom": 27}, "structure": {"cell": {"a": 5.157, "c": 3.127}, "sites": [["V", "2c", "1/3", "2/3", 0], ["Al", "1a", 0, 0, 0], ["B", "6k", 0.333, 0, 0.5]], "relaxed_in": "r²SCAN", "before_relaxation": {"source": "a calculated one from the Alexandria database", "space_group": "P6/mmm", "cell": {"a": 5.174, "c": 3.104}, "sites": [["V", "2c", "1/3", "2/3", 0], ["Al", "1a", 0, 0, 0], ["B", "6k", 0.3331, 0, 0.5]]}}, "notes_on_the_results": {"notes": ["The relaxed crystal is itself among the listed phases, one from Alexandria.", "Only some starts reach its moments, and DFT often gives such a metal moments that the real one lacks, so this one's may not be real.", "Its electrons could fill whole bands, but these overlap the next by at least 1.16 eV."]}, "run_times": {"relaxation_and_ground_state": ["The learned potential PET-OMat, first guess at the structure, which DFT may not use (9 atoms): 15 s on 4 vCPUs (AMD EPYC).", "r²SCAN single point, 16 runs: from 5 s (9 atoms, 588 k-points, spin-polarised, light settings) to 25 s (18 atoms, 288 k-points, spin-polarised, light settings) on 4 vCPUs, summing to 2.9 min.", "r²SCAN relaxation, 5 runs: from 6 s (9 atoms, 588 k-points, 6 steps) to 21 s (18 atoms, 294 k-points, spin-polarised, 7 steps) on 4 vCPUs, summing to 63 s.", "r²SCAN single point with band energies (18 atoms, 800 k-points, bands at 150 k-points, spin-polarised): 20 s on 4 vCPUs (AMD EPYC 9R45).", "Together these used 18 vCPU-minutes."]}}